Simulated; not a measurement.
{"formula": "Mg5Se4S", "space_group": "Immm", "property": "refractive index and optical absorption", "method": {"name": "r²SCAN by independent particles, moved to HSE06's gap, without excitons, local fields, phonons or spin–orbit coupling", "program": "dft", "known_error": "In our tests on 54 crystals with direct gaps over 1.2 eV, it missed the refractive index measured below the gap by 3% on average, while Abbe numbers were about a quarter too high, and absorption near the edge was often only half the measured."}, "notes": ["The onsets share the error of HSE06's gap. In our tests on 150 semiconductors to which it gave 1 to 4 eV, HSE06 missed the measured gap by 0.3 eV on average, and was up to about 1 eV too narrow in ionic ones.", "Coordinates of k are in the reciprocal axes of the conventional cell.", "The remaining notes are on the crystal's structure and ground state.", "The gap in r²SCAN is typically 20 to 30% too narrow, by our tests."], "structure": {"cell": {"a": 3.83, "b": 5.422, "c": 19.17}, "sites": [["Mg", "2a", 0, 0, 0], ["Mg", "4i", 0, 0, 0.2015], ["Mg", "4i", 0, 0, 0.4055], ["Se", "4j", 0.5, 0, 0.0991], ["Se", "4j", 0.5, 0, 0.302], ["S", "2d", 0.5, 0, 0.5]], "relaxed_in": "r²SCAN", "starting_structure": "a calculated one from the Alexandria database"}, "values": {"refractive_index_at_long_wavelengths": 2.38, "electronic_permittivity": 5.68, "refractive_index_at_589_nm": 2.49, "birefringence_at_long_wavelengths": 0.001, "birefringence_at_589_nm": 0.001, "abbe_number": null, "onset_of_direct_absorption_at_1_per_μm_eV": 3.82, "onset_above_band_gap_eV": 1.13, "onset_of_direct_absorption_at_10_per_μm_eV": 4.66, "direct_absorption_at_589_nm_per_μm": 0, "efficiency_of_an_ideal_solar_cell_0.5_μm_thick_by_direct_absorption_percent": 0.3}, "ground_state": {"method": "r²SCAN", "program": "dft", "energy_above_hull_meV_per_atom": 17, "magnetic_order": "none"}, "notes_on_the_results": {"notes": ["Every transition is moved up by 0.19 eV, which makes the least direct gap 2.69 eV, as in HSE06. That is also its band gap.", "The transition across r²SCAN's least direct gap, at the zone-boundary point k = (0, 0, 1), is forbidden or nearly so: its Kane energy 2|p|²/m is under 0.01 eV. The first transition at that point whose mean Kane energy is 1 eV or more lies 1.98 eV higher.", "Direct absorption that is under 1 per μm, but can still matter in a thick piece, begins at the least direct gap of 2.69 eV.", "Some polarisation reaches 1 per μm at 3.75 eV, and at 3.88 eV all of them do, a spread of 0.13 eV. By axis, it is first reached at 3.75 eV along a, 3.87 eV along b and 3.88 eV along c.", "Up to 10 eV, the mean ε₂, smoothed, has peaks of 17 at 6.3 eV and 11 at 7.7 eV.", "The mean index rises by 0.0813 from 656 to 486 nm, for an Abbe number of 18.3, which doesn't count, since the crystal absorbs at or near those wavelengths.", "Sunlight (AM1.5G) offers 4.1 mA/cm² above the band gap of 2.69 eV, of which a film 500 nm thick on a mirror, with no reflection at its front, absorbs 0.1. With only the radiative loss of a perfect absorber with that gap, a film's efficiency would be 0.3%."]}, "run_times": {"this_property": ["HSE06 single point with band energies (10 atoms, 64 k-points, bands at 1 k-point): 48 s on 16 vCPUs (Intel Xeon).", "r²SCAN single point with independent-particle optics, 2 runs (10 atoms, 80 k-points): 11 s (1 k-point for the optics, 19 empty bands) and 3.9 min (39 empty bands) on 4 vCPUs (AMD EPYC).", "Together these used 29 vCPU-minutes."]}}